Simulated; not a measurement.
{"step": "TiCp2* → Ti(cyclo[CCHCHCHCH])(Cp)* + H*", "abbreviations": {"Cp": "cyclopentadienyl, C5H5"}, "face": "C49-TiSi₂(021)", "about": "Part of a network of reactions for the thermal atomic layer deposition of TiSi2 on itself. The slab was cut from the crystal at rev-vdW-DF2's lattice (a = 3.537, b = 13.585, c = 3.572 Å), and is 8.6 Å thick, with its lowest 56% of atoms held and Si outermost. In rev-vdW-DF2 it had the lowest surface energy, by only 0.1%, of 34 endings of 9 low-index faces that aren't polar, each in its smallest cell, at chemical potentials midway between those of the film's equilibria with its two neighbouring solids. In rev-vdW-DF2's tests of this slab with Cl, CO and an adatom, a finer k-mesh than the energies' moved an energy of adsorption by up to 0.010 eV (0.7%), a wider cell (where the site was the same) by 0.01 eV (0.8%), and more held layers by 0.04 eV (3.3%), where the percentages are of those energies' mean size. By rev-vdW-DF2's static energies this ending would take up more Si even at the film's Si-poor limit, so a lone fragment here binds to a face that would probably be partly covered. The solid TiSi2 of a cycle's reactions is the usual form, against which this one's static energy is -0.015 eV an atom in rev-vdW-DF2. The film is taken to be this form of the crystal, though it may grow in another, or be amorphous.", "method": "Plane-wave PAW DFT in our DFT code. rev-vdW-DF2 made the structures and vibrations, from starts that learned potentials proposed, and r²SCAN+rVV10, optB88-vdW and RPBE are single points on those structures. optB88-vdW is close kin to rev-vdW-DF2, so their agreement shows little, and RPBE has no dispersion, so it binds large fragments too weakly. A star marks what is adsorbed. Each fragment is alone in its cell on a clean face, where a film that grows is crowded and rough. Energies are electronic, with no zero-point energy unless they say so. The slab is Ti42Si84, with its lowest 70 atoms held, in a cell of 1.90 nm² by 27.5 Å, with a dipole correction. Its k-mesh is 2×2 shifted for structures and 2×2 shifted for energies, which are extrapolated from a Gaussian smearing of 0.2 eV. Each energy had a search for lower electronic states. rev-vdW-DF2's also tested for a magnet, and the other methods have spin only where it found one. Wavenumbers are with the slab held still, so by the reduced mass the stretch of a bond to one of its atoms is too low, by up to about half where that atom is much the lighter. Reactants and products are each at their lowest found, and apart, from runs that aren't among those timed here. Atoms count as bonded within 1.22 times the sum of their covalent radii plus 0.1 Å, and hollows of different stacking aren't told apart.", "search": "The learned potential PET-MAD began 18 scans and 40 guesses with the bonds half made, and refined the lowest, which it also tried at 24 other places. Another learned potential climbed from 32 copies of the lowest tops. DFT tried 4 of the lowest paths, and a lower one may exist. Moves between sites and conformers are taken to be faster than the step. One calculator jumped between all these structures, which is the likely cause of any warning on its trajectory's energy.", "known_errors": ["Against 15 barriers of small molecules on Ru, Rh, Ir and NiAl, derived from measurements (three are those of functionals that match molecular beams, one of them RPBE), the mean absolute error was 0.41 eV (46% of the mean size) in rev-vdW-DF2, 0.50 (55%) in r²SCAN+rVV10, 0.35 (39%) in optB88-vdW and 0.16 (18%) in RPBE. On average rev-vdW-DF2 put the 7 from the gas 0.56 eV (77%) too low, the 5 splittings on the surface 0.29 eV (31%) too low and the 3 recombinations 0.28 eV (22%) too high. In rev-vdW-DF2, 29 differences between them of over 0.2 eV (0.87 on average) were 58% off, and 86% had the right sign. So rev-vdW-DF2 missed our pass mark (0.2 eV and 25%, with differences under 50% off and 85% right in sign). RPBE met it. Trends between faces are barely tested. No measured case had a halogen, a precursor or a large ligand, or was on Mo or a silicide.", "In all 26 whole reactions that were checked against tabulated enthalpies (of metal halides, carbonyls and RuO₄), all four methods put the way from the gaseous precursor to the film too far uphill, by a mean 1.6 to 1.9 eV a molecule (47% to 57% of the mean size). Their spread doesn't show this error, and how it's shared among the steps is unknown.", "A random 162 steps were searched again on PET-MAD alone, about three times as hard and from another seed. In rev-vdW-DF2 its top was over 0.1 eV lower (about 14% of a typical barrier) in 24, and that much higher in 11. Only 10 of the lower ones were converged saddles that lead to the products, and those were at most 0.5 eV lower.", "As a test of the program alone, VASP made r²SCAN+rVV10 single points on the same structures for 1099 steps of smaller fragments without spin. Its barriers differed from our DFT code's by a mean 0.004 eV (0.6% of their mean size), and by at most 0.03."], "outcome": "The top is a saddle that was converged on DFT's forces, with a negative curvature along its mode. DFT relaxations from its two sides gave the structures before and after it. Those could stop at 0.05 eV/Å, so either may be a shelf and no true minimum.", "top_above_the_reactants_eV": {"rev-vdW-DF2": 0.25, "r²SCAN+rVV10": 0.25, "optB88-vdW": 0.3, "RPBE": 0.35, "range": "0.10 eV, 35% of their mean size (0.05 eV without RPBE)"}, "reaction_energy_eV": {"rev-vdW-DF2": -1.11, "r²SCAN+rVV10": -1.15, "optB88-vdW": -1.01, "RPBE": -0.92, "range": "0.23 eV, 22% of their mean size (0.14 eV without RPBE)", "signs": "agree"}, "rates": {"about": "By transition-state theory, at kT/h over the highest in free energy of the top and the two sides, with no tunnelling, diffusion or count of equivalent paths. Where two fragments meet, a constant is per site, and is to be multiplied by both coverages. The adsorbate's atoms vibrate harmonically on a rigid slab, with imaginary modes and those under 50 cm⁻¹ raised to that, which understates the entropy of what is loosely bound.", "°C": [200, 300, 400], "forward": {"rev-vdW-DF2_zero_point_change_to_the_top_eV": -0.17, "rev-vdW-DF2_prefactor_over_the_top_at_300_°C_per_s": "4.2e+12", "log10_rate_constant_per_s": {"rev-vdW-DF2": [11.6, 11.9, 12.0], "r²SCAN+rVV10": [11.6, 11.8, 12.0], "optB88-vdW": [11.1, 11.4, 11.7], "RPBE": [10.6, 11.0, 11.3], "range": [1.0, 0.9, 0.7], "range_without_RPBE": [0.5, 0.5, 0.3]}}, "backward": {"rev-vdW-DF2_zero_point_change_to_the_top_eV": -0.05, "rev-vdW-DF2_prefactor_over_the_top_at_300_°C_per_s": "5.9e+12", "log10_rate_constant_per_s": {"rev-vdW-DF2": [-1.2, 1.2, 3.0], "r²SCAN+rVV10": [-1.7, 0.8, 2.6], "optB88-vdW": [-0.7, 1.6, 3.3], "RPBE": [-0.2, 2.1, 3.7], "range": [1.5, 1.3, 1.1], "range_without_RPBE": [1.0, 0.8, 0.7]}}}, "in_rev-vdW-DF2": {"apart": {"TiCp2*": "Ti to 2 Si; C to 1 Ti; H to 1 Ti", "Ti(cyclo[CCHCHCHCH])(Cp)*": "Ti to 2 Si and 1 Ti; C to 1 Si and 1 Ti", "H*": "H to 1 Si"}, "along_the_path": {"before": {"eV_against_the_top_on_the_structures_mesh": -0.25, "parting_C20–H21_Å": 1.11, "bonded": "Ti to 2 Si; C to 1 Ti; H to 1 Ti"}, "top": {"eV_against_the_top_on_the_structures_mesh": 0.0, "parting_C20–H21_Å": 1.48, "bonded": "Ti to 2 Si; C to 1 Ti; H to 1 Si and 1 Ti"}, "after": {"eV_against_the_top_on_the_structures_mesh": -0.44, "parting_C20–H21_Å": 2.6, "bonded": "Ti to 2 Si; C to 1 Ti; H to 1 Si"}}, "at_the_top": {"bonds_to_the_slab_Å": {"Ti1–Si(s)": [2.55, 2.71], "C20–Ti(s)": [2.21], "H21–Si(s)": [1.72], "H21–Ti(s)": [1.93]}, "own_bonds_Å": {"Ti1–C2": 2.41, "Ti1–C4": 2.39, "C2–C4": 1.42, "Ti1–C6": 2.35, "C4–C6": 1.42, "Ti1–C8": 2.37, "C6–C8": 1.42, "Ti1–C10": 2.39, "C2–C10": 1.42, "C8–C10": 1.42, "Ti1–C12": 2.31, "Ti1–C14": 2.39, "C12–C14": 1.41, "Ti1–C16": 2.38, "C14–C16": 1.42, "Ti1–C18": 2.35, "C16–C18": 1.42, "Ti1–C20": 2.3, "C12–C20": 1.45, "C18–C20": 1.44}, "bader_charge_e": -0.06, "bader_charges_e": {"Ti1": 1.46, "C2": -0.14, "C4": -0.14, "C6": -0.15, "C8": -0.12, "C10": -0.14, "C12": -0.16, "C14": -0.11, "C16": -0.13, "C18": -0.15, "C20": -0.46}, "work_function_eV": {"clean": 4.95, "with_it": 4.19}, "d_band_centre_of_the_bonded_atoms_when_clean_eV": 1.02, "largest_move_of_a_slab_atom_Å": 1.32, "wavenumbers_cm-1": "606i 58 63 89 97 119 149 175 201 240 260 297 346 349 377 442 577 589 595 647 759 789 791 796 811 817 827 828 833 836 858 885 894 897 1001 1006 1008 1036 1045 1054 1057 1113 1123 1158 1164 1244 1279 1351 1359 1364 1402 1405 1418 1425 3031 3119 3125 3127 3131 3139 3141 3144 3156", "structure_Å": "Ti1 0.00 0.00 2.06; C2 -0.92 -2.19 2.49; H3 -1.42 -2.80 1.74; C4 0.46 -2.23 2.80; H5 1.21 -2.85 2.31; C6 0.69 -1.33 3.87; H7 1.64 -1.13 4.35; C8 -0.57 -0.76 4.23; H9 -0.73 -0.04 5.04; C10 -1.55 -1.27 3.36; H11 -2.62 -1.04 3.38; C12 1.65 1.61 2.29; H13 2.71 1.37 2.18; C14 0.93 1.67 3.50; H15 1.32 1.43 4.48; C16 -0.40 2.06 3.20; H17 -1.22 2.17 3.92; C18 -0.49 2.29 1.81; H19 -1.38 2.69 1.32; C20 0.77 1.98 1.19; H21 1.60 2.97 0.47; Si(s) 1.74 -0.73 0.12; Si(s) -1.95 0.19 0.43; Ti(s) 1.21 1.73 -0.96; Si(s) 2.57 4.04 -0.46"}}, "notes": ["Whatever has over nine atoms other than H is in a wider cell than the rest. Each energy is taken against its own cell's clean slab."], "doubts": ["Some of these results are doubtful; see the notes after them."], "notes_on_the_results": {"doubts": ["TiCp2* moves an atom of the slab by 1.41 Å, so it doesn't simply lie on the face as that was cut.", "The top moves an atom of the slab by 1.32 Å, so it doesn't simply lie on the face as that was cut."]}, "run_times": ["a search for a fragment's poses with the learned potential PET-MAD (147 atoms): 2,490 s on 16 vCPUs (Intel Xeon).", "a search for a step's saddles with the learned potential PET-MAD (147 atoms): 1,647 s on 16 vCPUs (AMD EPYC).", "rev-vdW-DF2 search for a saddle and its ends in our DFT code, with the learned potential PET-MAD choosing the steps, 2 runs (147 atoms): 1,120 to 2,117 s each on 16 vCPUs (AMD EPYC, Intel Xeon).", "rev-vdW-DF2 relaxation of a slab in our DFT code (126 atoms): 64 s on 16 vCPUs (AMD EPYC).", "rev-vdW-DF2 single point on a slab in our DFT code, with a search for lower electronic states, 3 runs (126 to 147 atoms): 142 to 313 s each on 16 vCPUs (AMD EPYC, Intel Xeon).", "r²SCAN+rVV10 single point on a slab in our DFT code, with a search for lower electronic states, 2 runs (126 to 147 atoms): 191 to 318 s each on 16 vCPUs (AMD EPYC, Intel Xeon).", "optB88-vdW single point on a slab in our DFT code, with a search for lower electronic states, 2 runs (126 to 147 atoms): 78 to 140 s each on 16 vCPUs (Intel Xeon).", "RPBE single point on a slab in our DFT code, with a search for lower electronic states, 2 runs (126 to 147 atoms): 38 to 56 s each on 16 vCPUs (AMD EPYC).", "searches for saddles and their ends with a learned potential, and not DFT (147 atoms): 24 s on one shared H100.", "rev-vdW-DF2 force constants of an adsorbate by finite differences in our DFT code, 4 runs (147 atoms): 952 to 2,308 s each on 16 vCPUs (AMD EPYC, Intel Xeon)."]}